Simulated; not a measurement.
{"series": "Ions by the loss of O from Co(O)Hₙ, in the gas", "what_changes": "the number of H ligands, n", "about": "These values are gathered from the members' own records, and the series may have further members that aren't given here. A pair of members is compared in the methods that have both. The methods disagree on it if two put it in opposite orders, each by more than any stated margin, and it's otherwise too close to tell if one is within that margin. Signs are counted likewise. A percentage is null where the mean size is within the margin. Agreement between methods doesn't show that they're right.", "quantities": [{"quantity": "the threshold at 0 K of dissociative attachment, with the electron on what is lost, in eV", "methods_and_checks": ["A threshold is the least energy that an electron has to bring for the parts at rest, with no barrier or resonance calculated, and a negative one means that the step gives out energy. Single points in PySCF, in a triple-zeta basis with diffuse functions (quadruple zeta for CCSD(T)), on ωB97X-D3(BJ) structures, with a shared spin–orbit shift and, unless the value is vertical, zero-point energy. A member may never have been made. Each ion has the lowest form that any start reached. Other isomers weren't searched for, and may lie lower. Thresholds of attachment aren't checked against measurements."], "members": [{"member": "e⁻ + CoO → Co + O⁻", "note": "ωB97M-V is 0.51 eV from CCSD(T) for this value, so the main value is unsure. In the reference determinant of B2GP-PLYP-D3(BJ), CoO is a mixture of spins (⟨S²⟩ is 4.24, against 3.75 for a pure quartet), which makes B2GP-PLYP-D3(BJ) less sure.", "ωB97M-V": 2.59, "PBE0-D3(BJ)": 2.53, "r²SCAN-D4": 3.01, "B2GP-PLYP-D3(BJ)": 1.98, "CCSD(T)": 3.1}, {"member": "e⁻ + Co(O)H → CoH + O⁻", "note": "ωB97M-V is 0.71 eV from CCSD(T) for this value, so the main value is unsure. In the reference determinant of CCSD(T), CoH is a mixture of spins (⟨S²⟩ is 2.36, against 2.00 for a pure triplet), which makes CCSD(T) and B2GP-PLYP-D3(BJ) less sure. Its own record has more doubts.", "ωB97M-V": 2.18, "PBE0-D3(BJ)": 2.5, "r²SCAN-D4": 2.93, "CCSD(T)": 2.89}, {"member": "e⁻ + Co(O)H2 → CoH2 + O⁻", "note": "ωB97M-V is 0.74 eV from CCSD(T) for this value, so the main value is unsure. CCSD(T) is unsure, since its triples move it by 1.06 eV for this value. Its own record has more doubts.", "ωB97M-V": 1.21, "PBE0-D3(BJ)": 1.39, "r²SCAN-D4": 2.51, "B2GP-PLYP-D3(BJ)": 0.54, "CCSD(T)": 1.95}]}, {"quantity": "the threshold at 0 K of dissociative ionisation, in eV", "methods_and_checks": ["A threshold is the least energy that an electron has to bring for the parts at rest, with no barrier or resonance calculated, and a negative one means that the step gives out energy. Single points in PySCF, in a triple-zeta basis with diffuse functions (quadruple zeta for CCSD(T)), on ωB97X-D3(BJ) structures, with a shared spin–orbit shift and, unless the value is vertical, zero-point energy. A member may never have been made. Each ion has the lowest form that any start reached. Other isomers weren't searched for, and may lie lower. The check that follows covers only the members that are marked as within it. On 16 measured thresholds of dissociative ionisation (of halomethanes, three hydrides and three carbonyls), ωB97M-V is off by a mean of 0.25 eV (2.1%), which passes the limit of 3% that was set beforehand, as do its trends."], "members": [{"member": "e⁻ + CoO → Co⁺ + O + 2 e⁻", "note": "ωB97M-V is 0.58 eV from CCSD(T) for this value, so the main value is unsure. CCSD(T) is unsure, since its triples move it by 0.93 eV for this value. Its own record has more doubts.", "ωB97M-V": 11.31, "PBE0-D3(BJ)": 11.52, "r²SCAN-D4": 12.48, "B2GP-PLYP-D3(BJ)": 10.78, "CCSD(T)": 11.89}, {"member": "e⁻ + Co(O)H → CoH⁺ + O + 2 e⁻", "note": "ωB97M-V is 0.46 eV from CCSD(T) for this value, so the main value is unsure. CCSD(T) is unsure, since its triples move it by 0.78 eV for this value.", "ωB97M-V": 11.72, "PBE0-D3(BJ)": 11.82, "r²SCAN-D4": 12.61, "B2GP-PLYP-D3(BJ)": 12.13, "CCSD(T)": 12.19}, {"member": "e⁻ + Co(O)H2 → CoH2⁺ (rearranged) + O + 2 e⁻", "note": "CoH2⁺ has 1 new H–H contact at a bonding distance (0.79 Å). So this value isn't comparable with an intact ion's. ωB97M-V is 0.81 eV from CCSD(T) for this value, so the main value is unsure. CCSD(T) is unsure, since its triples move it by 1.18 eV for this value. Its own record has more doubts.", "ωB97M-V": 10.01, "PBE0-D3(BJ)": 10.18, "r²SCAN-D4": 11.54, "B2GP-PLYP-D3(BJ)": 8.99, "CCSD(T)": 10.81}], "agreement": {"margin": 0.05, "all methods": {"on_each_member's_sign": {"agree": 3, "disagree": 0}, "on_each_pair's_order": {"agree": 3, "disagree": 0}}, "PBE0-D3(BJ) against ωB97M-V": {"on_each_member's_sign": {"agree": 3, "disagree": 0}, "on_each_pair's_order": {"agree": 3, "disagree": 0}, "mean_difference": 0.16, "mean_absolute_difference_as_percent_of_the_mean_size": 1.5, "mean_absolute_difference_in_changes_between_members_as_percent_of_their_mean_size": 6.4}, "r²SCAN-D4 against ωB97M-V": {"on_each_member's_sign": {"agree": 3, "disagree": 0}, "on_each_pair's_order": {"agree": 3, "disagree": 0}, "mean_difference": 1.2, "mean_absolute_difference_as_percent_of_the_mean_size": 10.9, "mean_absolute_difference_in_changes_between_members_as_percent_of_their_mean_size": 37.4}, "B2GP-PLYP-D3(BJ) against ωB97M-V": {"on_each_member's_sign": {"agree": 3, "disagree": 0}, "on_each_pair's_order": {"agree": 3, "disagree": 0}, "mean_difference": -0.38, "mean_absolute_difference_as_percent_of_the_mean_size": 5.9, "mean_absolute_difference_in_changes_between_members_as_percent_of_their_mean_size": 83.6}, "CCSD(T) against ωB97M-V": {"on_each_member's_sign": {"agree": 3, "disagree": 0}, "on_each_pair's_order": {"agree": 3, "disagree": 0}, "mean_difference": 0.617, "mean_absolute_difference_as_percent_of_the_mean_size": 5.6, "mean_absolute_difference_in_changes_between_members_as_percent_of_their_mean_size": 19.3}}}, {"quantity": "the threshold at 0 K of dissociative attachment, with the electron on what remains, in eV", "methods_and_checks": ["A threshold is the least energy that an electron has to bring for the parts at rest, with no barrier or resonance calculated, and a negative one means that the step gives out energy. Single points in PySCF, in a triple-zeta basis with diffuse functions (quadruple zeta for CCSD(T)), on ωB97X-D3(BJ) structures, with a shared spin–orbit shift and, unless the value is vertical, zero-point energy. A member may never have been made. Each ion has the lowest form that any start reached. Other isomers weren't searched for, and may lie lower. Thresholds of attachment aren't checked against measurements."], "members": [{"member": "e⁻ + CoO → Co⁻ + O", "note": "ωB97M-V is 0.36 eV from CCSD(T) for this value, so the main value is unsure. In the reference determinant of B2GP-PLYP-D3(BJ), CoO is a mixture of spins (⟨S²⟩ is 4.24, against 3.75 for a pure quartet), which makes B2GP-PLYP-D3(BJ) less sure.", "ωB97M-V": 3.06, "PBE0-D3(BJ)": 3.03, "r²SCAN-D4": 3.59, "B2GP-PLYP-D3(BJ)": 2.49, "CCSD(T)": 3.43}, {"member": "e⁻ + Co(O)H → CoH⁻ + O", "note": "The methods disagree on the spin of CoH⁻: the doublet is lower in B2GP-PLYP-D3(BJ), by up to 0.23 eV. The relaxed CoH⁻ is taken as the quartet in every method. ωB97M-V is 0.49 eV from CCSD(T) for this value, so the main value is unsure.", "ωB97M-V": 3.15, "PBE0-D3(BJ)": 3.23, "r²SCAN-D4": 3.67, "B2GP-PLYP-D3(BJ)": 3.93, "CCSD(T)": 3.64}, {"member": "e⁻ + Co(O)H2 → CoH2⁻ + O", "note": "ωB97M-V is 0.75 eV from CCSD(T) for this value, so the main value is unsure. CCSD(T) is unsure, since its triples move it by 0.83 eV for this value. Its own record has more doubts.", "ωB97M-V": 1.22, "PBE0-D3(BJ)": 1.39, "r²SCAN-D4": 2.34, "B2GP-PLYP-D3(BJ)": 0.34, "CCSD(T)": 1.97}], "agreement": {"margin": 0.05, "all methods": {"on_each_member's_sign": {"agree": 3, "disagree": 0}, "on_each_pair's_order": {"agree": 3, "disagree": 0}}, "PBE0-D3(BJ) against ωB97M-V": {"on_each_member's_sign": {"agree": 3, "disagree": 0}, "on_each_pair's_order": {"agree": 3, "disagree": 0}, "mean_difference": 0.0733, "mean_absolute_difference_as_percent_of_the_mean_size": 3.8, "mean_absolute_difference_in_changes_between_members_as_percent_of_their_mean_size": 10.4}, "r²SCAN-D4 against ωB97M-V": {"on_each_member's_sign": {"agree": 3, "disagree": 0}, "on_each_pair's_order": {"agree": 3, "disagree": 0}, "mean_difference": 0.723, "mean_absolute_difference_as_percent_of_the_mean_size": 29.2, "mean_absolute_difference_in_changes_between_members_as_percent_of_their_mean_size": 31.1}, "B2GP-PLYP-D3(BJ) against ωB97M-V": {"on_each_member's_sign": {"agree": 3, "disagree": 0}, "on_each_pair's_order": {"agree": 3, "disagree": 0}, "mean_difference": -0.223, "mean_absolute_difference_as_percent_of_the_mean_size": 30.0, "mean_absolute_difference_in_changes_between_members_as_percent_of_their_mean_size": 86.0}, "CCSD(T) against ωB97M-V": {"on_each_member's_sign": {"agree": 3, "disagree": 0}, "on_each_pair's_order": {"agree": 3, "disagree": 0}, "mean_difference": 0.537, "mean_absolute_difference_as_percent_of_the_mean_size": 21.7, "mean_absolute_difference_in_changes_between_members_as_percent_of_their_mean_size": 19.7}}}]}